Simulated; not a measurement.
{"formula": "Cu2CdSiSe4", "space_group": "I-42m", "property": "band gap under pressure", "method": {"name": "r²SCAN, from cells of slightly less and more volume with the shape and atoms relaxed, at 0 K", "program": "dft", "known_error": "In our tests of r²SCAN on nine mostly stiff crystals without moments, the gap's dE/d ln V was on average 1.0 eV from the measured one and its dE/dP 7 meV per GPa, though a soft crystal's error per GPa can be many times that."}, "notes": ["The remaining notes are on the crystal's structure and ground state.", "r²SCAN puts Cu's and Ag's filled d levels too high, so such a compound's gap is typically 0.6 to 1.1 eV too narrow, and can close."], "structure": {"cell": {"a": 5.733, "c": 10.897}, "sites": [["Cu", "4d", 0, 0.5, 0.25], ["Cd", "2a", 0, 0, 0], ["Si", "2b", 0, 0, 0.5], ["Se", "8i", 0.2229, 0.2229, 0.3687]], "relaxed_in": "r²SCAN", "starting_structure": "a calculated one from the Alexandria database"}, "values": {"gap_slope_with_pressure_meV_per_GPa": 60.2, "gap_slope_with_log_volume_eV": -4.05, "least_direct_gap_slope_with_log_volume_eV": -4.05, "hydrostatic_bulk_modulus_GPa": 67.3}, "ground_state": {"method": "r²SCAN", "program": "dft", "energy_above_hull_meV_per_atom": 0, "band_gap_eV": 0.75, "magnetic_order": "none"}, "notes_on_the_results": {"notes": ["With 2% less and more volume (steps of 0.02 in ln V), and the shape and atoms relaxed, the pressure changes by +1.41 and −1.28 GPa, which is a bulk modulus of 67.3 GPa. Each 1% of volume changes a by 0.29% and c by 0.41%.", "The r²SCAN gap changes by +82 meV when squeezed and by −80 meV when stretched, so dE/d ln V is −4.05 eV and dE/dP is 60.2 meV per GPa.", "The gap stays direct, so the least direct gap has nearly the same slope."]}, "run_times": {"this_property": ["r²SCAN relaxation in a fixed cell, 5 runs (8 atoms, 200 k-points): from 18 s (1 step) to 32 s (3 steps) on 4 vCPUs (AMD EPYC), summing to 2.1 min.", "r²SCAN single point with band energies, 3 runs (8 atoms, 147 k-points, bands at 37 k-points): 20 to 22 s each on 4 vCPUs (AMD EPYC), summing to 63 s.", "Together these used 13 vCPU-minutes."]}}